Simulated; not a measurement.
{"formula": "BaCu2Si", "space_group": "Cmcm", "property": "plasma frequency and Fermi velocity", "method": {"name": "r²SCAN", "program": "The DFT code and BoltzTraP2 26.3.1", "known_error": "In our tests on 28 metals, its plasma frequencies missed the measured ones by 13% in the median and were mostly too high, most of all in the magnets Fe and FeSn, at 1.7 and 2.6 times the measured."}, "notes": ["BoltzTraP2 interpolated the bands from 551 irreducible k-points. The sums over the Fermi surface are at 300 K, without spin–orbit coupling. The plasma frequency is Drude's, unscreened. All electrons are taken to have one mean free path λ, which isn't calculated. Correlations that make electrons heavier are left out."], "values": {"plasma_frequency_eV": 4.04, "rms_fermi_velocity_1e5_m_per_s": 5.41, "resistivity_times_mean_free_path_1e-16_ohm_m2": 17.2, "lowest_plasma_frequency_eV": 2.26, "highest_plasma_frequency_eV": 4.69, "resistivity_times_mean_free_path_along_best_axis_1e-16_ohm_m2": 12.6, "resistivity_times_mean_free_path_along_worst_axis_1e-16_ohm_m2": 43.6}, "structure": {"cell": {"a": 4.024, "b": 12.131, "c": 6.907}, "sites": [["Ba", "4c", 0, 0.0409, 0.25], ["Cu", "8f", 0, 0.3022, 0.0692], ["Si", "4c", 0, 0.7657, 0.25]], "relaxed_in": "r²SCAN", "starting_structure": "a calculated one from the Alexandria database"}, "ground_state": {"method": "r²SCAN", "program": "dft", "energy_above_hull_meV_per_atom": 51, "magnetic_order": "none"}, "notes_on_the_results": {"notes": ["The plasma frequency is 4.69 eV along a, 4.67 along c and 2.26 along b, with a root mean square of 4.04. On their own k-mesh, these sums have 0.45 states per eV and atom at the Fermi level.", "The resistivity times λ is 12.6 × 10⁻¹⁶ Ω m² along a, 13.9 along c and 43.6 along b, with a harmonic mean of 17.2.", "The remaining notes are on the crystal's structure and ground state.", "The crystal lies 51 meV per atom above another structure of this formula, one from Alexandria in space group P6_3/mmc."]}, "run_times": {"this_property": ["r²SCAN single point with band energies (8 atoms, 300 k-points, bands at 88 k-points): 26 s on 4 vCPUs (Intel Xeon).", "r²SCAN single point with band energies, 4 runs (8 atoms, 300 k-points): from 7 s (bands at 320 k-points) to 28 s (bands at 551 k-points) on 16 vCPUs, summing to 65 s.", "BoltzTraP2, band interpolation and Boltzmann transport, 3 runs (8 atoms, 5 bands): from 4 s (88 irreducible k-points) to 6 s (551 irreducible k-points) on 4 vCPUs (Intel Xeon), summing to 15 s.", "Together these used 20 vCPU-minutes."]}}